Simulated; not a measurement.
{"formula": "Zr2Pt9Ge", "space_group": "P4/mmm", "property": "orbital make-up of the electronic states", "method": {"name": "r²SCAN, with Löwdin's projections of the states", "program": "our DFT code", "known_error": "In our tests on 61 crystals, our DFT code and VASP agreed within 0.05 eV on a centre and 1 point on a share nine times in ten, but another choice of orbitals often changes a share by 10 to 60% of itself, and typically moves a centre by 0.1 eV, or by 0.3 for an early metal's d and 0.7 for a metal's p."}, "notes": ["Our DFT code projects the states on free atoms' orbitals, made orthogonal by Löwdin's method, and our own script averages over energy, so counts and shares are approximate.", "A shell's centre is the mean energy of the middle 80% of its filled states, over all its element's atoms, and its marks are the means around their 10% and 90% points. Its count includes its share of the bonds, so a formally empty shell has one too.", "Energies are from the Fermi level, and states are counted down to −12 eV, or −17 for Zr 4d, Ge 4s and Ge 4p. A shell may have gaps between its marks, so its centre is a mean and needn't be a level. Weight in a distant band can pull a mark far out, and the centre too.", "Densities of states are of both spins, and are converged to about 5%, except beside narrow peaks and in dips. Those at the Fermi level are averaged over about 0.1 eV, so beside a steep edge they take in its tail.", "The rest of the states lies in shells that aren't named, such as most elements' outer s, or in no orbital, as between the atoms. Most metals' empty p shells aren't projected on, so their neighbours' counts and shares take in part of that weight.", "These states are calculated without spin–orbit coupling, which would split Pt 5d."], "values": {"filled_shells": {"Zr 4d": {"electrons_per_atom": 2.9, "centre_eV": -4.07, "lower_mark_eV": -6.6, "upper_mark_eV": -1.4}, "Pt 5d": {"electrons_per_atom": 9.0, "centre_eV": -3.76, "lower_mark_eV": -6.1, "upper_mark_eV": -1.4}, "Ge 4s": {"electrons_per_atom": 1.6, "centre_eV": -9.24, "lower_mark_eV": -11.5, "upper_mark_eV": -2.1}, "Ge 4p": {"electrons_per_atom": 2.6, "centre_eV": -5.39, "lower_mark_eV": -7.7, "upper_mark_eV": -1.6}}, "states_at_the_fermi_level_per_eV_per_atom": 0.22, "mean_states_per_eV_per_atom_in_ranges_from_the_fermi_level": {"−1.5 to 0 eV": 0.58, "−0.3 to 0 eV": 0.36, "0 to 0.3 eV": 0.12, "0 to 1.5 eV": 0.54}, "shares_at_the_fermi_level_percent": {"Pt 5d": 89, "Ge 4p": 6, "Zr 4d": 2, "the rest": 3}, "states_at_the_fermi_level_per_eV_per_atom_of_its_element": {"Zr 4d": 0.027, "Pt 5d": 0.27, "Ge 4s": 0.006, "Ge 4p": 0.16}}, "structure": {"cell": {"a": 3.997, "c": 11.972}, "sites": [["Zr", "2g", 0, 0, 0.3311], ["Pt", "1c", 0.5, 0.5, 0], ["Pt", "2e", 0, 0.5, 0.5], ["Pt", "2h", 0.5, 0.5, 0.3315], ["Pt", "4i", 0, 0.5, 0.1646], ["Ge", "1a", 0, 0, 0]], "relaxed_in": "r²SCAN", "starting_structure": "a calculated one from the Alexandria database"}, "ground_state": {"method": "r²SCAN", "program": "our DFT code", "energy_above_hull_meV_per_atom": 56, "magnetic_order": "none"}, "notes_on_the_results": {"notes": ["Within 1.5 eV of the Fermi level the density of states, per eV and atom and averaged over about 0.1 eV, is highest (1.03) at +1.40 eV. Within 1.5 eV of the Fermi level it is lowest (0.095) at +0.20 eV."]}, "run_times": {"this_property": ["Our DFT code, r²SCAN single point with density of states (12 atoms, 243 k-points, 1,734-point k-mesh for the density of states): 15 s on 16 vCPUs (AMD EPYC)."]}}